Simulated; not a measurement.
{"title": "Selective deposition: the packing of a layer of Et₂S [diethyl sulfide] on bare TiN(100)", "series": [{"series": "Selective deposition: a layer of Et₂S [diethyl sulfide] on each surface", "what_changes": "the surface"}, {"series": "Selective deposition: a layer of each inhibitor on bare TiN(100)", "what_changes": "the inhibitor"}], "layer": "a layer of C₂H₅S and C₂H₅ from Et₂S, held by S–Ti bonds", "equation": "Et₂S → C₂H₅S* + C₂H₅*", "notation": "A star marks what is bound to the surface. The bonds to the face that are named or listed are only those of each molecule's largest fragment.", "method": {"slab": "The slab was cut from the bulk crystal, with 4 atomic layers. The lowest 2 are held at the bulk's places. Its pattern was then repeated in a wider cell. For this record DFT relaxed all but the 80 held atoms of the slab's 160 (Ti₈₀N₈₀), in a periodic cell of 13.36 by 13.36 Å at 90° (1.78 nm²) that is 25 Å high.", "dft": "Plane-wave PAW DFT, with a cutoff of 510 eV (around which the plane waves fade out), a 2×2 mesh of k-points shifted from Γ by 0.5 and 0.5 of a step, Gaussian smearing of 0.2 eV and a dipole correction. Each gas is one molecule in a box, at the same cutoff. Structures were converged on r²SCAN+rVV10's own forces, nearly always to 0.04 eV/Å, and to 0.1 unless a doubt says otherwise, by our optimiser, in which a learned potential only chooses the next point. Each energy is then a single point with a search for lower electronic states, magnetic ones included. The values in optB88-vdW, rev-vdW-DF2 and RPBE are such single points on r²SCAN+rVV10's structures, and not those methods' own minima or saddles. RPBE has no dispersion term, so can put a state that dispersion binds, as it does a large adsorbed molecule, far too high.", "form": "Its form is the product of a first reaction on the clean face: scission of its C–S bond. Our rule on r²SCAN+rVV10's rates picked it as the likeliest to last, of the forms that were calculated.", "search": "Molecules were added one at a time, from 501 starts in all, which the potential PET-MAD (PET-MAD-S 1.6, learned from r²SCAN without spin), with D3(BJ) added, relaxed and ranked. The molecules could change their sites, and evenly spaced starts were tried too. The best were also annealed from 450 K with a second learned potential. At each listed coverage DFT took a few steps from the best few of each search, and relaxed the lowest. A lower packing may exist."}, "known_errors": ["This method's transition states missed our check against measurements: r²SCAN+rVV10 put 18 of 19, mostly of small molecules on silicon and metals, lower against the gas than experiments do, and was off by 0.38 eV on average (76% of their mean size, or 3.7 decades in a rate at 250 °C), and rev-vdW-DF2 by 0.30 eV (59%). A second check judged r²SCAN+rVV10's mean errors by pass marks that we fixed beforehand. Its measurements are mostly of small molecules, and its desorptions mostly of weakly bound ones, near 200 K. The 55 free-energy barriers to desorption from metals were 22% off, mostly too high, which passes, but is no better than guessing one value for all (rev-vdW-DF2 was 30% off, mostly too low, and misses). Without Au and Ag r²SCAN+rVV10's error is 32%, which would miss. The 31 on bare oxides and graphite were 18% off, which passes (rev-vdW-DF2 was 29% off, and misses). The 20 prefactors of desorption were 1.5 decades off, mostly too high, which only just passes, but is no better than guessing one value for all. The 16 free-energy barriers to a first reaction on metals were 26% off, mostly too low, which misses (rev-vdW-DF2 was 26% off, mostly too low, and misses). The 14 free-energy barriers to a layer's decomposition on metals were 51% off, mostly too high, which misses, and is no better than guessing one value for all (rev-vdW-DF2 was 50% off, and misses). The worst was four times too high, in a perfect layer that left its fragments no free site, and 3 more layers gave no value. The 10 chances that a precursor reacts at a collision were 4.2 decades off, too high in 8, which misses, and is no better than guessing one value for all (rev-vdW-DF2 was 4.0 decades off, too high in 8, and misses). About half of those references are our estimates from the dose that saturates a face, whereas the calculation is for its best site. The 12 chances that H₂ or CH₄ reacts at a collision with a metal were 1.6 decades off, too high in 12, which passes (rev-vdW-DF2 was 1.0 decades off, too high in 10, and passes). The 43 full layers' densities were 27% off, which misses. On metals the outcome was right for 42 of 43 molecules that react on heating, and 18 of 27 that leave whole, which misses. Another 5 of its slowest cases hadn't ended. No rate was checked for a precursor of Mo, Ru or Hf, on a native oxide, or for any precursor on a layer.", "Of 30 random early layers that were searched again, twice as hard and from another seed, 28 (nine on conductors) were compared in r²SCAN+rVV10, as the other two had since been given another form. The full layer's count changed in 10 (36%), by one molecule in seven and by two in three, so its density is rough. At the same coverage the mean energy of adding moved by 0.05 eV on average (4% of its mean size), either way. The first molecule's moved by over 0.1 eV in five, and by 0.69 eV (32%) at most.", "Every molecule takes one form, that of the first on the clean face, and counts only if it lies about as close to the face as that. Later reactions, such as further bonds to the face or cross-links, are left out, as are the barriers to adding each molecule. The cell holds a whole number of molecules, so the density comes in steps of 0.56 per nm². A real layer has disorder and gaps that so small a cell can't show.", "Energies are electronic ones, extrapolated to no smearing, with no zero-point, thermal or entropy terms and no spin–orbit coupling. They hold for this slab and coverage, and the slab's size wasn't varied for this case.", "These are calculated steps on ideal slabs, and no forecast of whether or where a film grows, even where the methods agree. A rule that we built on such steps called 22 of 50 published cases of selective deposition rightly (44%), where always saying “no selectivity” gets 25."], "doubts": ["Some of these results are doubtful; see the notes after them."], "coverages": {"about": "An energy of adding is the equation's, for each molecule that was added since the row before, and is negative where that is favourable. Heights are those of each molecule's top atom above the clean face's four highest heavy atoms. The hidden share and the widest opening (a circle's diameter) are of the molecules' van der Waals spheres, seen from straight above. The spacing is the mean distance to the nearest molecule's foot. Charges are Bader's, for each molecule's largest fragment. All but the energies are r²SCAN+rVV10's.", "in_order": [{"molecules": 0, "per_nm2": 0.0, "dipole_e_Å": -0.25, "work_function_eV": 2.81}, {"molecules": 1, "per_nm2": 0.6, "energy_of_adding_eV": {"r²SCAN+rVV10": -1.61, "rev-vdW-DF2": -1.19, "optB88-vdW": -1.43, "RPBE": -0.08}, "bonds_to_the_face": {"S–Ti": {"for_each_molecule": 2.0, "mean_Å": 2.65}}, "heights_Å": [4.1], "spacing_Å": 13.4, "hidden_share": 0.23, "widest_opening_Å": 9.9, "charge_e": -0.61, "dipole_e_Å": -0.72, "work_function_eV": 3.27}, {"molecules": 2, "per_nm2": 1.1, "bonds_to_the_face": {"S–Ti": {"for_each_molecule": 2.0, "mean_Å": 2.65}}, "heights_Å": [3.9, 3.9], "spacing_Å": 9.3, "hidden_share": 0.46, "widest_opening_Å": 6.8, "charge_e": -0.59, "dipole_e_Å": -1.0, "work_function_eV": 3.55}, {"molecules": 3, "per_nm2": 1.7, "bonds_to_the_face": {"S–Ti": {"for_each_molecule": 1.7, "mean_Å": 2.59}}, "heights_Å": [3.9, 3.9, 4.9], "spacing_Å": 5.7, "hidden_share": 0.68, "widest_opening_Å": 4.1, "charge_e": -0.56, "dipole_e_Å": -1.3, "work_function_eV": 3.84}, {"molecules": 4, "per_nm2": 2.2, "is": "the full layer", "bonds_to_the_face": {"S–Ti": {"for_each_molecule": 1.5, "mean_Å": 2.55}}, "heights_Å": [4.1, 4.4, 4.7, 4.9], "spacing_Å": 4.9, "hidden_share": 0.86, "widest_opening_Å": 1.8, "charge_e": -0.54, "dipole_e_Å": -1.41, "work_function_eV": 3.95}, {"molecules": 5, "per_nm2": 2.8, "is": "one more than the full layer", "bonds_to_the_face": {"S–Ti": {"for_each_molecule": 1.8, "mean_Å": 2.59}}, "heights_Å": [4.9, 5.1, 5.4, 5.5, 5.8], "spacing_Å": 3.9, "hidden_share": 0.93, "widest_opening_Å": 1.8, "charge_e": -0.5, "dipole_e_Å": -1.37, "work_function_eV": 3.89}]}, "full_layer": {"criterion": "By our own criterion the layer is full once further molecules would each gain over 0.5 eV less than the first, on average. That is the least limit that we use.", "molecules": 4, "per_nm2": 2.2, "count_by_each_method_among_the_listed_coverages": {"r²SCAN+rVV10": 4, "rev-vdW-DF2": 4, "optB88-vdW": 4, "RPBE": 3}}, "values": [{"quantity": "the energy of adding the first molecule", "eV": {"r²SCAN+rVV10": -1.61, "rev-vdW-DF2": -1.19, "optB88-vdW": -1.43, "RPBE": -0.08}, "agreement": "The slab's 3 methods with dispersion agree on the sign, and span 0.42 eV, or 26% of r²SCAN+rVV10's value. RPBE, without dispersion, has the same sign as r²SCAN+rVV10."}, {"quantity": "the mean energy of adding a molecule, up to the full layer", "eV": {"r²SCAN+rVV10": -1.53, "rev-vdW-DF2": -1.12, "optB88-vdW": -1.4, "RPBE": 0.3}, "agreement": "The slab's 3 methods with dispersion agree on the sign, and span 0.41 eV, or 27% of r²SCAN+rVV10's value. RPBE, without dispersion, has the opposite sign to r²SCAN+rVV10."}], "notes": ["On a 3×3 mesh of k-points, r²SCAN+rVV10 moves the first molecule's energy by -0.09 eV (6%).", "On a 3×3 mesh of k-points, r²SCAN+rVV10 moves the full layer's mean energy by -0.05 eV (3%).", "optB88-vdW's values are less sure, since the program warned of the cell with 5 molecules (density in vacuum).", "rev-vdW-DF2's values are less sure, since the program warned of the cell with 5 molecules (density in vacuum).", "RPBE's values are less sure, since the program warned of the cell with 5 molecules (density in vacuum)."], "structure": {"about": "The full layer as r²SCAN+rVV10 relaxed it, in Å, without the hydrogens on carbon. The vacuum lies along +z.", "cell_in_the_plane": [[13.36, 0.0], [0.0, 13.36]], "molecules": ["S 12.39 9.80 14.81; C 12.44 8.29 15.85; C 13.17 7.09 15.27; C 8.96 4.71 15.09; C 10.33 5.21 14.65", "S 12.99 1.38 14.53; C 11.78 0.58 15.63; C 11.21 1.54 16.65; C 8.27 0.68 15.12; C 6.88 0.36 14.62", "S 4.77 4.15 14.56; C 3.31 3.48 15.43; C 2.31 4.55 15.85; C 4.51 8.63 15.03; C 3.10 8.22 14.63", "S 8.08 10.49 14.86; C 8.72 8.81 15.16; C 8.83 8.51 16.65; C 3.35 13.38 15.26; C 3.75 12.04 14.67"], "atoms_of_the_face_that_they_are_bonded_to": "Ti -0.02 0.03 12.37; Ti 12.03 9.37 12.47; Ti 3.99 12.01 12.54; Ti 6.66 0.02 12.52; Ti 2.70 8.00 12.52; Ti 8.01 10.68 12.49; Ti 12.04 2.63 12.37; Ti 4.03 5.31 12.37; Ti 5.33 2.73 12.36; Ti 10.68 5.32 12.51"}, "notes_on_the_results": {"doubts": ["The program warned of the cell with 5 molecules (density in vacuum)."]}, "run_times": ["search for a layer's packing with the learned potential PET-MAD and D3(BJ), 6 runs (175 to 250 atoms): 339 to 1,129 s each on 32 vCPUs (Intel Xeon).", "r²SCAN+rVV10 relaxation, with the learned potential PET-MAD choosing the steps, 3 runs (160 to 205 atoms): 111 to 379 s each on 16 vCPUs (AMD EPYC).", "r²SCAN+rVV10 single point, with a search for lower electronic states, 8 runs (160 to 235 atoms): 859 to 4,000 s each on 16 vCPUs (AMD EPYC, Intel Xeon).", "anneals by molecular dynamics, and relaxations with a learned potential, and not DFT, 5 runs (175 to 235 atoms): 146 to 234 s each on one shared H100.", "r²SCAN+rVV10 start of a relaxation, with the learned potential PET-MAD choosing the steps, 25 runs (175 to 235 atoms): 197 to 1,463 s each on 16 vCPUs (AMD EPYC, Intel Xeon).", "r²SCAN+rVV10 relaxation of a molecule in the DFT code, with the learned potential PET-MAD choosing the steps (15 atoms): 83 s on 8 vCPUs (Intel Xeon).", "r²SCAN+rVV10 single point of a molecule in the DFT code, with a search for lower electronic states (15 atoms): 63 s on 8 vCPUs (Intel Xeon).", "search for a layer's weakest molecule with the learned potential PET-MAD and D3(BJ) (220 atoms): 87 s on 16 vCPUs (AMD EPYC).", "rev-vdW-DF2 single point, with a search for lower electronic states, 7 runs (160 to 235 atoms): 335 to 525 s each on 16 vCPUs (AMD EPYC, Intel Xeon).", "optB88-vdW single point, with a search for lower electronic states, 7 runs (160 to 235 atoms): 385 to 854 s each on 16 vCPUs (AMD EPYC, Intel Xeon).", "RPBE single point, with a search for lower electronic states, 7 runs (160 to 235 atoms): 365 to 1,301 s each on 16 vCPUs (AMD EPYC, Intel Xeon).", "rev-vdW-DF2 single point of a molecule in the DFT code, with a search for lower electronic states (15 atoms): 48 s on 8 vCPUs (Intel Xeon).", "optB88-vdW single point of a molecule in the DFT code, with a search for lower electronic states (15 atoms): 49 s on 8 vCPUs (Intel Xeon).", "RPBE single point of a molecule in the DFT code, with a search for lower electronic states (15 atoms): 26 s on 8 vCPUs (Intel Xeon).", "r²SCAN+rVV10 single point, with a search for lower electronic states, 3 runs (160 to 220 atoms): 677 to 1,162 s each on 32 vCPUs (AMD EPYC)."]}